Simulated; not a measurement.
{"formula": "Ca5Ge3O11", "space_group": "P-1", "property": "elastic stiffness", "method": {"name": "r²SCAN, from the stresses under strains of about 1% with the atoms relaxed, at 0 K", "program": "dft", "known_error": "In our tests of r²SCAN on semiconductors and insulators without moments, the bulk modulus was typically 6% from the measured one (167 crystals), and the shear modulus 4%, mostly too high (57)."}, "notes": ["The constants are the independent ones, in Voigt's notation, with x along a and y in the plane of a and b.", "The first three moduli are a polycrystal's, as Hill's means of Reuss's and Voigt's bounds, and they give the sound speeds and the Debye temperature. The hydrostatic bulk modulus is a single crystal's, in the limit of zero pressure. The minimum conductivity is Cahill's estimate of what vibrations alone would carry in the same solid fully disordered, at high temperature, and isn't the crystal's.", "An elastically stable crystal can still have unstable vibrations.", "The remaining notes are on the crystal's structure and ground state.", "The gap in r²SCAN is typically 20 to 30% too narrow, by our tests."], "caution": "Some of these results are doubtful; see the notes after them.", "values": {"bulk_modulus_GPa": 80.7, "shear_modulus_GPa": 32.4, "young_modulus_GPa": 85.7, "poisson_ratio": 0.32, "elastically_stable": true, "elastic_constants_GPa": {"C11": 124, "C12": 66.2, "C13": 37.1, "C22": 148, "C23": 55.9, "C33": 170, "C44": 25.2, "C55": 34.0, "C66": 46.5, "C14": -10.1, "C15": -2.6, "C16": 11.2, "C24": -7.9, "C25": 7.4, "C26": -3.9, "C34": -10.9, "C35": -9.8, "C36": 5.6, "C45": 18.9, "C46": 0.8, "C56": -2.1}, "density_g_per_cm3": 3.8, "hydrostatic_bulk_modulus_GPa": 76.8, "bulk_modulus_bounds_GPa": [76.8, 84.5], "shear_modulus_bounds_GPa": [24.8, 40.0], "universal_anisotropy_index": 3.1, "bulk_over_shear_modulus": 2.49, "young_moduli_along_x_y_z_GPa": [88.7, 96.2, 142], "linear_compressibilities_along_x_y_z_per_TPa": [5.93, 3.17, 3.91], "longitudinal_sound_speed_km_per_s": 5.71, "transverse_sound_speed_km_per_s": 2.92, "mean_sound_speed_km_per_s": 3.27, "debye_temperature_K": 407, "minimum_lattice_thermal_conductivity_W_per_m_K": 1.1}, "structure": {"cell": {"a": 6.959, "b": 6.983, "c": 11.016, "alpha": 85.4, "beta": 84.54, "gamma": 77.55}, "sites": [["Ca", "2i", 0.0044, 0.0318, 0.2433], ["Ca", "2i", 0.0753, 0.4511, 0.7543], ["Ca", "2i", 0.289, 0.7013, 0.0043], ["Ca", "2i", 0.3177, 0.6741, 0.4934], ["Ca", "2i", 0.4589, 0.0941, 0.7673], ["Ge", "2i", 0.194, 0.1829, 0.4636], ["Ge", "2i", 0.2063, 0.2138, 0.0158], ["Ge", "2i", 0.4536, 0.4268, 0.2674], ["O", "2i", 0.0103, 0.6868, 0.8948], ["O", "2i", 0.025, 0.7119, 0.6053], ["O", "2i", 0.1322, 0.1525, 0.8766], ["O", "2i", 0.165, 0.1577, 0.6211], ["O", "2i", 0.2473, 0.578, 0.2114], ["O", "2i", 0.2833, 0.9664, 0.3876], ["O", "2i", 0.2934, 0.994, 0.1027], ["O", "2i", 0.3657, 0.3415, 0.4237], ["O", "2i", 0.3737, 0.3617, 0.9629], ["O", "2i", 0.3996, 0.778, 0.7956], ["O", "2i", 0.4089, 0.427, 0.6695]], "relaxed_in": "r²SCAN", "starting_structure": "a measured one from the Crystallography Open Database"}, "ground_state": {"method": "r²SCAN", "program": "dft", "energy_above_hull_meV_per_atom": 10, "magnetic_order": "none"}, "notes_on_the_results": {"notes": ["The crystal is so anisotropic that its polycrystal's shear modulus, and what follows from that, is only a rough guide."]}, "run_times": {"this_property": ["r²SCAN relaxation in a fixed cell for the elastic constants, 13 runs (38 atoms, 48 k-points): from 84 s (7 steps) to 5.5 min (10 steps) on 16 vCPUs (AMD EPYC), summing to 48 min."]}}